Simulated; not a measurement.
{"material": "Y₅Ge₃ on GaSb(001)", "family": "metallic compounds on III–V and II–VI semiconductors", "design": {"semiconductor": "GaSb", "face": "(001)", "contact": "Y5Ge3"}, "name": "Y₅Ge₃ on GaSb(001)", "semiconductor": "GaSb", "semiconductor_face": "(001)", "contact": "Y5Ge3", "contact_structure": "Mn₅Si₃ type", "contact_space_group": "P6_3/mcm", "spin": "none, so any magnetic order is left out", "terminating_element": null, "segregated_element": null, "method": "Periodic cells of alternating semiconductor and contact, each with two interfaces and its own orientation of the contact, which takes the strain. The learned potential PET-MAD chose each cell's endings and arrangement. Our DFT code then relaxed all but the semiconductor's middle in r²SCAN (PAW, 480 eV). A barrier joins r²SCAN's Fermi level to the bulk's HSE06 band edges through the electrostatic potential in that middle, with spin–orbit coupling in the valence edge. It and the interface energy are means of the cell's two interfaces. The interface energy is against the bulk semiconductor and the strained contact, whose strain energy is the learned potential's, at the chemical potentials given, which are in the middle of any range that is left free, and against the pure element for any added atoms. That with no reservoir has each cell at the potentials that favour it least, of those that the two crystals allow. A relaxation has settled once its forces are under 0.12 eV/Å and the next step promises under 0.03 eV, or once they are under 0.35 eV/Å and two steps have gained under 0.03 eV.", "check_against_measurements": {"summary": "This method failed its comparison with measurements on such contacts. Against 47 published barriers of cleanly laid contacts on III–V crystals, nearly all pure metals and two on an antimony-covered face, it was 0.30 eV off (root mean square), and 0.19 eV too low on average. The difference between two contacts on one crystal was 0.22 eV off, which is worse than the 0.17 eV of predicting none, though the difference between two semiconductors under one metal did beat that. These compounds, the ordered alloys and interface energies are unchecked. So these values are this method's, and aren't known to be a real contact's.", "properties": {}}, "notes": ["every interface is clean and at 0 K; the search lets the outer 3 to 4 Å of each crystal mix, which for a reactive metal can take up most or all of the contact, as that may be only 11 Å thick", "the search is short and can miss the lowest arrangement, and the barriers have no image lowering or band bending", "the k-mesh is shifted to leave out the zone's centre, so states at a band's very edge aren't sampled; a negative barrier means that the Fermi level lies in the band, and its size is rough", "VASP supplied the band edges' small steps from the k-mesh to the true extrema, and the spin–orbit shift"], "caution": "Some of these results are doubtful; see the notes after them.", "electron_barrier_eV": 0.14, "hole_barrier_eV": 0.4, "hse06_band_gap_eV": 0.54, "interface_energy_J_per_m2": -0.35, "interface_energy_with_no_reservoir_J_per_m2": 0.38, "values_are": "means over the cells", "cells_without_a_result": 0, "barrier_standard_error_eV": 0.14, "barrier_standard_error_is": "from the 0.14 eV by which such a contact's cells usually scatter", "chemical_potentials_against_the_elements_eV": {"Ga": -0.23, "Sb": -0.23, "Y": -0.76, "Ge": -1.27}, "cells": [{"contact_face": "(10-10)", "contact_strains_percent": [2.1, 1.0], "area_angstrom2": 112.8, "formula": "Ga49Ge25Sb53Y54", "electron_barrier_eV": 0.14, "hole_barrier_eV": 0.4, "interface_energy_J_per_m2": -0.35, "rough_electron_barriers_at_the_semiconductors_upper_and_lower_faces_from_the_field_in_its_middle_eV": [0.04, 0.23], "k_mesh": [4, 2, 1], "largest_force_eV_per_angstrom": 0.103, "relaxation_settled": true, "thickest_mixed_layer_angstrom": 2.9, "contact_atoms": 79, "contact_atoms_over_3.6_angstrom_from_the_semiconductors": 52, "structure_from_the_learned_potential": {"lattice_angstrom": [[8.672, 0.0, 0.0], [0.0, 13.008, 0.0], [-3.245, -4.328, 43.688]], "species": ["Ge", "Ge", "Y", "Y", "Y", "Ge", "Ge", "Y", "Y", "Y", "Y", "Y", "Y", "Y", "Y", "Sb", "Sb", "Sb", "Ga", "Sb", "Sb", "Sb", "Ga", "Ga", "Ga", "Ga", "Ga", "Ga", "Y", "Y", "Sb", "Sb", "Sb", "Sb", "Sb", "Sb", "Ga", "Ga", "Ga", "Ga", "Ga", "Ga", "Sb", "Sb", "Sb", "Sb", "Sb", "Sb", "Ga", "Ga", "Ga", "Ga", "Ga", "Ga", "Sb", "Sb", "Sb", "Sb", "Sb", "Sb", "Ga", "Ga", "Ga", "Ga", "Ga", "Ga", "Sb", "Sb", "Sb", "Sb", "Sb", "Sb", "Ga", "Ga", "Ga", "Ga", "Ga", "Ga", "Sb", "Sb", "Sb", "Sb", "Sb", "Sb", "Ga", "Ga", "Ga", "Ga", "Ga", "Ga", "Sb", "Sb", "Sb", "Sb", "Sb", "Sb", "Ga", "Ga", "Ga", "Ga", "Ga", "Ga", "Sb", "Sb", "Sb", "Sb", "Sb", "Sb", "Ga", "Ga", "Y", "Ga", "Ga", "Ga", "Sb", "Sb", "Ga", "Y", "Y", "Y", "Sb", "Y", "Sb", "Sb", "Ge", "Y", "Y", "Y", "Y", "Y", "Y", "Y", "Y", "Ge", "Ge", "Ge", "Ge", "Ge", "Ge", "Ge", "Ge", "Y", "Y", "Y", "Y", "Y", "Y", "Y", "Y", "Y", "Y", "Ge", "Ge", "Ge", "Ge", "Y", "Y", "Y", "Y", "Y", "Y", "Y", "Y", "Y", "Y", "Ge", "Ge", "Ge", "Ge", "Ge", "Ge", "Ge", "Ge", "Y", "Y", "Y", "Y", "Y", "Y", "Y", "Y"], "cartesian_positions_angstrom": [[6.17, 6.431, -17.084], [8.14, 3.05, -17.121], [0.653, 13.029, -17.086], [5.03, 3.21, -17.04], [4.907, 9.578, -17.012], [6.216, 13.067, -17.013], [8.085, 9.652, -16.967], [0.679, 6.249, -16.81], [3.865, 0.066, -15.281], [1.71, 3.154, -15.115], [1.718, 9.753, -15.066], [4.117, 6.322, -14.912], [7.049, 11.329, -14.669], [7.208, 7.802, -14.588], [7.234, 1.893, -14.392], [1.014, 12.984, -14.13], [4.513, 3.247, -14.086], [4.596, 9.417, -14.013], [1.456, 6.72, -13.956], [8.155, 4.955, -13.874], [5.395, 12.946, -12.695], [8.585, 9.608, -12.551], [1.101, 2.132, -12.078], [5.503, 6.806, -12.071], [2.458, 10.697, -11.939], [2.908, 6.577, -11.799], [7.258, 1.92, -11.32], [6.711, 11.054, -11.262], [8.502, 6.716, -11.191], [4.096, 2.282, -11.213], [2.17, 12.956, -10.244], [6.381, 4.423, -10.249], [2.064, 4.435, -10.19], [2.249, 8.66, -10.059], [6.228, 8.714, -10.027], [6.724, 0.039, -9.524], [8.607, 8.666, -8.566], [8.558, 4.327, -8.54], [4.249, 4.406, -8.523], [4.248, 13.002, -8.472], [4.228, 8.633, -8.322], [0.335, -0.007, -8.283], [4.308, 2.201, -6.954], [4.33, 6.467, -6.873], [4.314, 10.857, -6.889], [0.035, 2.216, -6.902], [-0.024, 6.504, -6.965], [0.03, 10.774, -6.903], [6.504, 10.84, -5.366], [6.504, 2.168, -5.366], [6.504, 6.504, -5.366], [2.168, 10.84, -5.366], [2.168, 2.168, -5.366], [2.168, 6.504, -5.366], [6.504, 13.008, -3.833], [6.504, 4.336, -3.833], [6.504, 8.672, -3.833], [2.168, 13.008, -3.833], [2.168, 4.336, -3.833], [2.168, 8.672, -3.833], [0.0, 8.672, -2.3], [0.0, 0.0, -2.3], [0.0, 4.336, -2.3], [4.336, 8.672, -2.3], [4.336, 0.0, -2.3], [4.336, 4.336, -2.3], [0.0, 10.84, -0.766], [0.0, 2.168, -0.766], [0.0, 6.504, -0.766], [4.336, 10.84, -0.766], [4.336, 2.168, -0.766], [4.336, 6.504, -0.766], [2.168, 6.504, 0.766], [2.168, 10.84, 0.766], [2.168, 2.168, 0.766], [6.504, 6.504, 0.766], [6.504, 10.84, 0.766], [6.504, 2.168, 0.766], [2.168, 8.672, 2.3], [2.168, 13.008, 2.3], [2.168, 4.336, 2.3], [6.504, 8.672, 2.3], [6.504, 13.008, 2.3], [6.504, 4.336, 2.3], [4.336, 4.336, 3.833], [4.336, 8.672, 3.833], [4.336, 0.0, 3.833], [0.0, 4.336, 3.833], [0.0, 8.672, 3.833], [0.0, 0.0, 3.833], [4.336, 6.504, 5.366], [4.336, 10.84, 5.366], [4.336, 2.168, 5.366], [0.0, 6.504, 5.366], [0.0, 10.84, 5.366], [0.0, 2.168, 5.366], [6.48, 2.276, 6.969], [6.526, 6.499, 6.92], [6.503, 10.979, 6.916], [2.244, 2.142, 6.984], [2.134, 6.418, 6.81], [2.171, 10.863, 6.835], [2.058, 8.624, 8.212], [6.132, 8.754, 8.325], [2.154, 4.409, 8.546], [2.17, 12.848, 8.574], [6.765, 4.385, 8.634], [6.662, 0.118, 8.62], [8.448, 8.579, 9.44], [4.45, 5.266, 9.574], [0.398, 2.122, 9.586], [3.998, 7.703, 9.695], [4.425, 12.942, 10.022], [7.806, 0.074, 11.299], [8.352, 10.437, 11.303], [8.275, 6.738, 11.313], [7.958, 4.008, 11.384], [1.99, 5.13, 11.79], [2.104, 11.96, 11.808], [6.017, 8.654, 11.916], [2.822, 2.052, 11.935], [5.837, 2.116, 11.997], [3.022, 8.612, 12.096], [4.928, 5.205, 12.252], [4.987, 11.913, 12.247], [0.432, 2.072, 13.691], [0.607, 8.589, 13.793], [7.218, 11.771, 13.905], [7.258, 5.408, 13.953], [3.972, 10.25, 14.551], [3.86, 0.458, 14.615], [3.909, 6.952, 14.622], [3.817, 3.675, 14.677], [1.305, 11.831, 14.839], [1.306, 5.33, 14.868], [6.565, 8.581, 14.887], [6.491, 2.09, 14.912], [5.615, 5.318, 16.544], [5.617, 11.854, 16.527], [2.211, 8.617, 16.491], [2.144, 2.054, 16.501], [8.275, 6.962, 16.954], [8.258, 0.459, 16.92], [8.258, 10.213, 16.939], [8.263, 3.695, 16.939], [2.871, 5.337, 17.654], [2.857, 11.825, 17.615], [4.967, 8.591, 17.614], [4.941, 2.07, 17.642], [6.028, 5.312, 19.406], [6.034, 11.846, 19.383], [0.512, 5.316, 19.385], [0.512, 11.85, 19.374], [7.318, 8.588, 19.372], [7.298, 2.086, 19.389], [1.807, 8.586, 19.376], [1.781, 2.082, 19.39], [2.855, 5.326, 21.188], [2.865, 11.86, 21.139], [4.964, 8.555, 21.15], [4.958, 2.084, 21.187], [8.255, 10.212, 21.799], [8.238, 3.704, 21.849], [8.256, 6.952, 21.792], [8.247, 0.462, 21.821], [5.608, 5.347, 22.285], [5.625, 11.86, 22.238], [2.213, 8.545, 22.252], [2.21, 2.09, 22.268], [1.255, 5.342, 23.823], [1.272, 11.855, 23.797], [6.573, 8.566, 23.77], [6.559, 2.08, 23.903], [3.9, 6.959, 24.326], [3.939, 0.454, 24.254], [3.915, 10.213, 24.148], [3.935, 3.694, 24.304], [7.18, 5.346, 24.948], [7.213, 11.844, 24.918], [0.63, 8.596, 24.904], [0.612, 2.062, 24.962]]}, "structure_relaxed_in_r2scan": {"lattice_angstrom": [[8.672, 0.0, 0.0], [0.0, 13.008, 0.0], [-3.265, -4.306, 43.716]], "species": ["Ge", "Ge", "Y", "Y", "Y", "Ge", "Ge", "Y", "Y", "Y", "Y", "Y", "Y", "Y", "Y", "Sb", "Sb", "Sb", "Ga", "Sb", "Sb", "Sb", "Ga", "Ga", "Ga", "Ga", "Ga", "Ga", "Y", "Y", "Sb", "Sb", "Sb", "Sb", "Sb", "Sb", "Ga", "Ga", "Ga", "Ga", "Ga", "Ga", "Sb", "Sb", "Sb", "Sb", "Sb", "Sb", "Ga", "Ga", "Ga", "Ga", "Ga", "Ga", "Sb", "Sb", "Sb", "Sb", "Sb", "Sb", "Ga", "Ga", "Ga", "Ga", "Ga", "Ga", "Sb", "Sb", "Sb", "Sb", "Sb", "Sb", "Ga", "Ga", "Ga", "Ga", "Ga", "Ga", "Sb", "Sb", "Sb", "Sb", "Sb", "Sb", "Ga", "Ga", "Ga", "Ga", "Ga", "Ga", "Sb", "Sb", "Sb", "Sb", "Sb", "Sb", "Ga", "Ga", "Ga", "Ga", "Ga", "Ga", "Sb", "Sb", "Sb", "Sb", "Sb", "Sb", "Ga", "Ga", "Y", "Ga", "Ga", "Ga", "Sb", "Sb", "Ga", "Y", "Y", "Y", "Sb", "Y", "Sb", "Sb", "Ge", "Y", "Y", "Y", "Y", "Y", "Y", "Y", "Y", "Ge", "Ge", "Ge", "Ge", "Ge", "Ge", "Ge", "Ge", "Y", "Y", "Y", "Y", "Y", "Y", "Y", "Y", "Y", "Y", "Ge", "Ge", "Ge", "Ge", "Y", "Y", "Y", "Y", "Y", "Y", "Y", "Y", "Y", "Y", "Ge", "Ge", "Ge", "Ge", "Ge", "Ge", "Ge", "Ge", "Y", "Y", "Y", "Y", "Y", "Y", "Y", "Y"], "cartesian_positions_angstrom": [[6.21, 6.405, -17.125], [8.142, 3.038, -17.156], [0.667, 13.006, -17.083], [5.056, 3.208, -17.059], [4.934, 9.52, -17.019], [6.23, 13.053, -17.023], [8.118, 9.609, -16.984], [0.733, 6.268, -16.809], [3.867, 0.043, -15.266], [1.741, 3.176, -15.154], [1.758, 9.75, -15.022], [4.065, 6.36, -15.018], [7.087, 11.295, -14.682], [7.21, 7.74, -14.61], [7.242, 1.883, -14.456], [1.006, 12.959, -14.118], [4.545, 3.272, -14.12], [4.663, 9.423, -14.018], [1.434, 6.704, -13.949], [8.183, 4.877, -13.788], [5.433, 12.982, -12.693], [8.559, 9.568, -12.564], [1.017, 2.258, -12.188], [5.426, 6.89, -12.109], [2.43, 10.758, -11.969], [2.868, 6.647, -11.783], [7.236, 1.896, -11.323], [6.712, 11.035, -11.279], [8.483, 6.694, -11.22], [3.924, 2.325, -11.337], [2.172, 12.98, -10.202], [6.373, 4.381, -10.252], [2.088, 4.48, -10.124], [2.216, 8.714, -10.063], [6.213, 8.693, -10.025], [6.738, 0.009, -9.52], [8.612, 8.659, -8.556], [8.544, 4.327, -8.54], [4.269, 4.409, -8.5], [4.259, 13.003, -8.463], [4.204, 8.643, -8.322], [0.338, -0.013, -8.262], [4.314, 2.199, -6.939], [4.334, 6.482, -6.858], [4.316, 10.856, -6.882], [0.034, 2.215, -6.889], [-0.032, 6.501, -6.948], [0.028, 10.766, -6.892], [6.504, 10.84, -5.366], [6.504, 2.168, -5.366], [6.504, 6.504, -5.366], [2.168, 10.84, -5.366], [2.168, 2.168, -5.366], [2.168, 6.504, -5.366], [6.504, 13.008, -3.833], [6.504, 4.336, -3.833], [6.504, 8.672, -3.833], [2.168, 13.008, -3.833], [2.168, 4.336, -3.833], [2.168, 8.672, -3.833], [0.0, 8.672, -2.3], [0.0, 0.0, -2.3], [0.0, 4.336, -2.3], [4.336, 8.672, -2.3], [4.336, 0.0, -2.3], [4.336, 4.336, -2.3], [0.0, 10.84, -0.766], [0.0, 2.168, -0.766], [0.0, 6.504, -0.766], [4.336, 10.84, -0.766], [4.336, 2.168, -0.766], [4.336, 6.504, -0.766], [2.168, 6.504, 0.766], [2.168, 10.84, 0.766], [2.168, 2.168, 0.766], [6.504, 6.504, 0.766], [6.504, 10.84, 0.766], [6.504, 2.168, 0.766], [2.168, 8.672, 2.3], [2.168, 13.008, 2.3], [2.168, 4.336, 2.3], [6.504, 8.672, 2.3], [6.504, 13.008, 2.3], [6.504, 4.336, 2.3], [4.336, 4.336, 3.833], [4.336, 8.672, 3.833], [4.336, 0.0, 3.833], [0.0, 4.336, 3.833], [0.0, 8.672, 3.833], [0.0, 0.0, 3.833], [4.336, 6.504, 5.366], [4.336, 10.84, 5.366], [4.336, 2.168, 5.366], [0.0, 6.504, 5.366], [0.0, 10.84, 5.366], [0.0, 2.168, 5.366], [6.473, 2.282, 6.976], [6.517, 6.475, 6.896], [6.496, 11.0, 6.934], [2.257, 2.15, 6.958], [2.139, 6.417, 6.814], [2.173, 10.877, 6.849], [2.032, 8.628, 8.217], [6.115, 8.741, 8.273], [2.169, 4.412, 8.544], [2.168, 12.883, 8.559], [6.79, 4.403, 8.59], [6.679, 0.137, 8.675], [8.408, 8.576, 9.465], [4.486, 5.27, 9.582], [0.379, 2.164, 9.58], [4.001, 7.732, 9.691], [4.425, 12.932, 10.039], [7.942, 0.125, 11.354], [8.36, 10.44, 11.333], [8.279, 6.722, 11.334], [7.957, 3.936, 11.514], [1.977, 5.127, 11.834], [2.087, 12.008, 11.827], [6.032, 8.638, 11.938], [2.832, 2.065, 12.001], [5.856, 2.019, 12.041], [3.027, 8.533, 12.119], [4.967, 5.175, 12.246], [4.942, 11.888, 12.295], [0.454, 2.077, 13.735], [0.589, 8.585, 13.808], [7.215, 11.794, 13.898], [7.285, 5.365, 13.976], [3.939, 10.248, 14.524], [3.852, 0.445, 14.628], [3.933, 6.925, 14.611], [3.83, 3.661, 14.672], [1.281, 11.827, 14.85], [1.311, 5.333, 14.913], [6.576, 8.572, 14.914], [6.51, 2.08, 14.933], [5.616, 5.313, 16.558], [5.614, 11.833, 16.537], [2.217, 8.6, 16.495], [2.156, 2.049, 16.531], [8.263, 6.959, 16.974], [8.246, 0.454, 16.949], [8.261, 10.209, 16.934], [8.265, 3.689, 16.96], [2.856, 5.341, 17.637], [2.85, 11.826, 17.596], [4.986, 8.595, 17.589], [4.961, 2.062, 17.633], [6.021, 5.31, 19.418], [6.028, 11.82, 19.392], [0.513, 5.308, 19.398], [0.512, 11.83, 19.381], [7.317, 8.599, 19.385], [7.302, 2.092, 19.402], [1.813, 8.601, 19.386], [1.788, 2.088, 19.4], [2.855, 5.335, 21.204], [2.864, 11.873, 21.156], [4.969, 8.553, 21.164], [4.961, 2.08, 21.204], [8.261, 10.208, 21.819], [8.247, 3.702, 21.853], [8.251, 6.953, 21.786], [8.241, 0.459, 21.803], [5.606, 5.348, 22.29], [5.621, 11.845, 22.24], [2.214, 8.526, 22.257], [2.21, 2.083, 22.264], [1.262, 5.364, 23.842], [1.274, 11.852, 23.805], [6.561, 8.563, 23.799], [6.552, 2.08, 23.895], [3.909, 6.957, 24.348], [3.956, 0.456, 24.287], [3.894, 10.207, 24.142], [3.937, 3.697, 24.296], [7.194, 5.319, 24.968], [7.206, 11.838, 24.919], [0.628, 8.574, 24.909], [0.612, 2.053, 24.959]]}}], "notes_on_the_results": {"notes": ["at electron barriers under 0.20 eV the Fermi level is inside r²SCAN's own conduction band, whose electrons may hold the barrier up", "in its cell the two crystals have mixed, so the interface isn't abrupt: the barrier there is that of the mixed layer found, and not of the contact's own crystal and face, and the interface energy includes the heat of that reaction, as far as this thin cell and short search let it go", "the search could add or remove atoms at the chemical potentials given, as if from a reservoir, and the interface energy includes what that gained; had the two crystals been their only source, with pure elements left over, the same cells would give 0.38 J/m², or less if those elements reacted in turn", "the calculated gap is 0.2 to 0.4 eV narrower than the measured one"]}, "run_times": ["structure search with the learned potential PET-MAD (181 atoms): 682 s on 16 vCPUs (Intel Xeon).", "r²SCAN relaxation in our DFT code (181 atoms): 343 s on 60 vCPUs (AMD EPYC).", "r²SCAN single point in our DFT code (181 atoms): 480 s on 60 vCPUs (Intel Xeon)."]}